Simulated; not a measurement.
{"formula": "BaO", "space_group": "P6_3/mmc", "property": "phonon spectrum", "method": {"name": "harmonic phonons by finite displacements in r²SCAN", "program": "The DFT code for the forces and phonopy 4.13 for the interpolation, with our own scripts for the force constants and sums", "known_error": "In our tests of r²SCAN on insulators without moments, the highest optical frequency at Γ, without any longitudinal shift, was typically 1.3% from the measured one (91 crystals) and the entropy at 298 K 1.2% (62), with nine in ten within about 6 and 4%, but one soft polar mode was 30% too low."}, "notes": ["The force constants are from frozen waves at 8 distinct wavevectors, on a superlattice that is at least 13 Å across.", "The LO–TO splitting is from Born charges and ε∞ found by perturbation theory with r²SCAN.", "The sums over the modes are given whether or not the crystal survives to each temperature, and leave out anharmonicity and thermal expansion.", "An instability between the calculated wavevectors could be missed, as could a weak one to a uniform strain.", "The Debye temperature is that of a Debye spectrum with the same mean frequency, and can lie far from the usual one, which rests on the sound waves.", "The dispersion's lines are in the reciprocal axes of the conventional cell, and run from Γ up to the wave that doubles the primitive cell. A point with * is interpolated, which is least sure for the lowest branches, and can make a real mode imaginary. At ζ = 0 the longitudinal modes have their shift for that direction.", "The remaining notes are on the crystal's structure and ground state.", "A real form can lie above another if it is made at high pressure or temperature. DFT can also misrank two forms, as r²SCAN puts rutile above anatase, and hcp Co above bcc.", "The gap in r²SCAN is typically 20 to 30% too narrow, by our tests."], "values": {"has_imaginary_modes": false, "highest_frequency_cm-1": 432, "optical_frequencies_at_gamma_cm-1": [79, 79, 144, 158, 158, 171, 206, 206, 432], "frequencies_at_zone_boundary_cm-1": {"A": [48, 48, 48, 48, 120, 120, 187, 187, 187, 187, 430, 430], "M": [78, 80, 82, 101, 129, 156, 160, 161, 221, 232, 277, 393], "L": [80, 80, 86, 86, 151, 151, 192, 192, 252, 252, 319, 319]}, "dispersion_cm-1": {"(ζ, 0, 0)": {"ζ = 0": [0, 0, 0, 79, 79, 144, 158, 158, 171, 206, 407, 432], "ζ = 1/8*": [24, 26, 54, 81, 90, 148, 158, 169, 175, 200, 401, 417], "ζ = 1/4": [44, 47, 86, 100, 115, 140, 155, 185, 193, 199, 360, 404], "ζ = 3/8*": [63, 65, 89, 118, 123, 145, 156, 168, 213, 223, 304, 396], "ζ = 1/2": [78, 80, 82, 101, 129, 156, 160, 161, 221, 232, 277, 393]}, "(ζ, ζ, 0)": {"ζ = 0": [0, 0, 0, 79, 79, 144, 158, 158, 171, 206, 407, 432], "ζ = 1/6*": [50, 66, 92, 111, 114, 134, 161, 187, 196, 208, 362, 382], "ζ = 1/4": [70, 97, 107, 108, 126, 140, 177, 214, 215, 225, 317, 349], "ζ = 1/3*": [86, 86, 109, 121, 121, 147, 189, 224, 224, 290, 295, 295], "ζ = 1/2": [78, 80, 82, 101, 129, 156, 160, 161, 221, 232, 277, 393]}, "(0, 0, ζ)": {"ζ = 0": [0, 0, 0, 79, 79, 158, 158, 171, 206, 206, 427, 432], "ζ = 1/8*": [12, 12, 33, 76, 76, 161, 161, 168, 204, 204, 427, 432], "ζ = 1/4*": [25, 25, 65, 69, 69, 158, 168, 168, 201, 201, 428, 432], "ζ = 3/8*": [37, 37, 59, 59, 94, 141, 178, 178, 195, 195, 429, 431], "ζ = 1/2": [48, 48, 48, 48, 120, 120, 187, 187, 187, 187, 430, 430]}}, "density_of_states": {"bin_width_cm-1": 25, "percent_of_modes": [0, 2, 10, 16, 9, 11, 5, 14, 9, 5, 2, 2, 3, 3, 3, 4, 2, 0]}, "mean_frequency_cm-1": 175, "mean_frequency_by_element_cm-1": {"Ba": 103, "O": 248}, "debye_temperature_of_the_mean_frequency_K": 336, "widest_gap_cm-1": 0, "zero_point_energy_meV_per_atom": 32.6, "vibrational_free_energy_meV_per_atom": {"50 K": 32, "100 K": 28, "200 K": 8, "298 K": -22, "600 K": -157, "1000 K": -395}, "vibrational_entropy_J_per_K_mol_atoms": {"50 K": 4.0, "100 K": 12.0, "200 K": 25.0, "298 K": 33.9, "600 K": 50.7, "1000 K": 63.3}, "isochoric_heat_capacity_J_per_K_mol_atoms": {"50 K": 7.7, "100 K": 15.5, "200 K": 21.4, "298 K": 23.2, "600 K": 24.5, "1000 K": 24.8}, "isochoric_specific_heat_at_298_K_J_per_g_K": 0.302, "mean_on_site_force_constant_N_per_m": {"Ba": 100, "O": 64}, "rms_displacement_along_one_axis_at_298_K_Å": {"Ba": 0.09, "O": 0.113}, "rms_displacement_along_one_axis_at_0_K_Å": {"Ba": 0.037, "O": 0.07}, "rms_displacement_by_axis_at_298_K_Å": {"Ba": {"c": 0.094, "perpendicular to c": 0.088}, "O": {"c": 0.101, "perpendicular to c": 0.119}}}, "measured": ["Measured on BaO (Fm-3m): Debye temperature 320 K.", "Measured on BaO (rock salt, Fm-3m): Debye temperature 291.6 K (298 K, from elastic constants, Hill average of single-crystal constants).", "Measured on BaO (NaCl type, Fm-3m): Debye temperature 291 K (from elastic constants).", "Measured on BaO (rock salt, Fm-3m): heat capacity 47.28 J/(mol K) (298 K).", "Measured on BaO (rock salt, Fm-3m): heat capacity 46 J/(mol K) (293 K).", "Measured on BaO (Fm-3m): heat capacity 47.78 J/(mol K).", "Measured on BaO (Fm-3m): highest zone-centre phonon 146 cm⁻¹ (infrared TO mode).", "Measured on BaO (Fm-3m): standard entropy 72 J/(mol K) (298.15 K).", "Measured on BaO (Fm-3m): standard entropy 72.07 J/(mol K) (298 K).", "Measured on BaO (Fm-3m): standard entropy 36.05 J/(K·mol of atoms) (298.15 K, evaluated compilation)."], "structure": {"cell": {"a": 3.787, "c": 6.616}, "sites": [["Ba", "2c", "1/3", "2/3", 0.25], ["O", "2a", 0, 0, 0]], "relaxed_in": "r²SCAN", "starting_structure": "a calculated one from the Materials Project"}, "ground_state": {"method": "r²SCAN", "program": "dft", "energy_above_hull_meV_per_atom": 15, "magnetic_order": "none"}, "notes_on_the_results": {"notes": ["The optical frequencies at Γ are without the shift of the longitudinal modes, which takes none above the highest.", "The zone's boundary is listed only where a wave doubles the cell. The softest mode there has 91% of its kinetic energy on Ba, and moves the atoms mostly perpendicular to c.", "The spectrum has no gap wider than 6 cm⁻¹.", "The remaining notes are on the crystal's structure and ground state.", "The crystal lies 15 meV per atom above another structure of this formula, a measured one (COD 9008599) in space group Fm-3m."]}, "run_times": {"this_property": ["r²SCAN single point, 19 runs: from 6 s (4 atoms, 192 k-points) to 25 s (16 atoms, 48 k-points) on 4 vCPUs (AMD EPYC), summing to 5.2 min.", "r²SCAN DFPT permittivity and Born charges with their ground state (4 atoms, 196 k-points, further k-points of its own for the field's response): 11 s on 4 vCPUs (AMD EPYC).", "phonopy, phonon spectrum and thermal properties from given force constants (4 atoms): 2 s on 4 vCPUs (AMD EPYC).", "phonopy, phonon density of states from given force constants (4 atoms): 2 s on 4 vCPUs (AMD EPYC).", "phonopy, phonon dispersion from given force constants (4 atoms): 2 s on 4 vCPUs (AMD EPYC).", "Together these used 22 vCPU-minutes."]}}